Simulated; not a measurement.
{"formula": "Sc6Pd5Ge", "space_group": "Immm", "property": "electric field gradients and quadrupole couplings", "method": {"name": "r²SCAN", "program": "our DFT code", "known_error": "In our tests on 74 crystals, 83 quadrupole couplings of various elements lay typically 10% from the measured ones, and within 25% four times in five, though small ones can be far off."}, "notes": ["The gradients are for atoms at rest. Vzz is the tensor's principal value of largest size. A coupling is the size of eQVzz/h, for the isotope's tabulated quadrupole moment Q (Stone, IAEA, INDC(NDS)-0833, 2021). A site's number counts its element's sites in the structure's order."], "caution": "Some of these results are doubtful; see the notes after them.", "structure": {"cell": {"a": 4.664, "b": 6.614, "c": 14.029}, "sites": [["Sc", "4g", 0, 0.2475, 0], ["Sc", "8l", 0, 0.2508, 0.3326], ["Pd", "2b", 0, 0.5, 0.5], ["Pd", "4i", 0, 0, 0.1659], ["Pd", "4j", 0.5, 0, 0.3315], ["Ge", "2c", 0.5, 0.5, 0]], "relaxed_in": "r²SCAN", "starting_structure": "a calculated one from the Alexandria database"}, "values": {"sites": {"Sc1": {"Vzz_1e21_V_per_m2": 0.61, "asymmetry": 0.41, "Vzz_axis": "along a", "isotope": "45Sc", "quadrupole_coupling_size_MHz": 3.26, "highest_NQR_line_MHz": 0.685}, "Sc2": {"Vzz_1e21_V_per_m2": 0.31, "asymmetry": 0.52, "Vzz_axis": "along its bonds to Ge and Pd", "isotope": "45Sc", "quadrupole_coupling_size_MHz": 1.67, "highest_NQR_line_MHz": 0.348}, "Pd1": {"Vzz_1e21_V_per_m2": 1.64, "asymmetry": 0.04, "isotope": "105Pd", "quadrupole_coupling_size_MHz": 26.1, "highest_NQR_line_MHz": 7.83}, "Pd2": {"Vzz_1e21_V_per_m2": -0.8, "asymmetry": 0.63, "isotope": "105Pd", "quadrupole_coupling_size_MHz": 12.8, "highest_NQR_line_MHz": 3.61}, "Pd3": {"Vzz_1e21_V_per_m2": -0.96, "asymmetry": 0.28, "isotope": "105Pd", "quadrupole_coupling_size_MHz": 15.3, "highest_NQR_line_MHz": 4.52}, "Ge": {"Vzz_1e21_V_per_m2": 1.68, "asymmetry": 0.73, "isotope": "73Ge", "quadrupole_coupling_size_MHz": 7.97, "highest_NQR_line_MHz": 1.27}}}, "ground_state": {"method": "r²SCAN", "program": "our DFT code", "energy_above_hull_meV_per_atom": 28, "magnetic_order": "none"}, "notes_on_the_results": {"notes": ["At Sc2, a coarser mesh of k-points changes the gradient by 12%.", "The gradient at Pd1, Pd2 and Pd3 is what is left of large parts that cancel. In our repeats of gradients over 0.3 × 10²¹ V/m² that passed our other checks, our DFT code's and VASP's sizes differed by over a quarter at 3 of 36 sites of Pd and 12 of 55 of Pt.", "At Pd1, Pd2, Pd3 and Ge, a coarser mesh of k-points may change the gradient by up to a quarter, or by 0.04 × 10²¹ V/m² where it is small."]}, "run_times": {"this_property": ["Our DFT code, r²SCAN single point with electric field gradients, 2 runs (12 atoms): 9 s (432 k-points) and 16 s (960 k-points) on 16 vCPUs (AMD EPYC)."]}}